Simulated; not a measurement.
{"formula": "ZrOS", "space_group": "P2_13", "property": "vacancy", "of": {"defect": "O vacancy", "charge": 0}, "method": {"name": "r²SCAN supercell, relaxed in a fixed cell", "program": "dft", "known_error": "In 25 pure metals the vacancy's energy was 0.3 eV from the measured one on average and up to 1.1 eV off, and O's in twelve oxides 0.8 eV and up to 1.9; no alloy or metallic compound was checked, and of magnetic compounds only two oxides, whose O vacancies were 0.3 and 0.9 eV too high."}, "notes": ["It is in a supercell of 96 atoms that repeats every 11.4 Å.", "In the compound the chemical potential of O is at most its element's, and wherever it is lower, the vacancy costs less by as much.", "Only the neutral defect was calculated, though in a crystal with a gap a charged one may cost less.", "The remaining notes are on the crystal's structure and ground state.", "The gap in r²SCAN is typically 20 to 30% too narrow, by our tests."], "structure": {"cell": {"a": 5.723}, "sites": [["Zr", "4a", 0.3213, 0.3213, 0.3213], ["O", "4a", 0.905, 0.905, 0.905], ["S", "4a", 0.5821, 0.5821, 0.5821]], "relaxed_in": "r²SCAN", "starting_structure": "a measured one from the Crystallography Open Database"}, "values": {"formation_energy_with_its_atom_put_in_its_element_eV": 5.92, "the_same_with_no_atom_moved_eV": 6.09, "element_as": "O₂ molecules", "change_of_net_moment_muB": 0.0}, "ground_state": {"method": "r²SCAN", "program": "dft", "energy_above_hull_meV_per_atom": 0, "magnetic_order": "none"}, "notes_on_the_results": {"notes": ["Relaxing moves the nearest atoms: 3 Zr by 0.05 Å outwards.", "The crystal's gap in r²SCAN is 2.85 eV, and the vacancy leaves 2.0 electrons in it, about 1.7 eV above the valence band.", "A learned potential (PET-OMat) gave DFT its first guess, and found no other low minimum by pushing the atoms around this vacancy.", "The remaining notes are on the crystal's structure and ground state.", "An estimate puts this formula's other structure higher. It rests on a stored DFT result in the DFT code's r²SCAN+rVV10, shifted by a fit to the scale of the DFT code's r²SCAN. Only the shift depends on a structure that a learned potential relaxed."]}, "run_times": {"this_property": ["The learned potential PET-OMat, relaxations of a supercell with a vacancy (95 atoms, 1 defect position): 53 s on 16 vCPUs (AMD EPYC).", "r²SCAN relaxation in a fixed cell, 2 runs (4 k-points): 16 s (96 atoms, 4 steps) and 19 s (95 atoms, 5 steps) on 16 vCPUs (AMD EPYC).", "r²SCAN single point, 4 runs (95 atoms): from 10 s (4 k-points) to 36 s (3×3×3 k-mesh) on 16 vCPUs (AMD EPYC), summing to 95 s.", "r²SCAN single point, 2 runs (12 atoms): 5 s (32 k-points) and 9 s (6×6×6 k-mesh) on 4 vCPUs (AMD EPYC).", "Together these used 50 vCPU-minutes.", "Its runs, timed or not, include those on the perfect crystal, but not any shared ones behind its element's energy."]}}